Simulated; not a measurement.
{"title": "GaCH₃(g) → GaCH₃*, on GaAs(001)-c(4×4)α", "sort": "adsorption of a growth species", "process": "epitaxy on GaAs from the vapour, or its doping, pretreatment or contamination", "equation": "GaCH₃(g) → GaCH₃*", "surface": "GaAs(001)-c(4×4)α: blocks of three Ga–As dimers on a whole layer of As. It is clean. In the equation, * marks a group on the surface.", "molecules": ["monomethylgallium"], "series": [{"series": "adsorption of a growth species, as the face changes (reaction: GaCH₃(g) → GaCH₃*; crystal: GaAs; cover: none)", "what_changes": "the face", "here": "(001)-c(4×4)α"}, {"series": "adsorption of a growth species, as the reaction changes (crystal: GaAs; face: (001)-c(4×4)α; cover: none)", "what_changes": "the reaction", "here": "GaCH₃(g) → GaCH₃*"}], "method": {"slab": "The slab has 8 atomic layers, and was built at the bulk's r²SCAN+rVV10 lattice constants. Its lowest two layers are held, as is the underside's ending of H on three dangling bonds in four. The top's reconstruction and cover were chosen, and weren't tested against others. For this record DFT relaxed all but the 28 held atoms of the slab's 74 (Ga₂₇As₃₅H₁₂), in a periodic cell of 11.30 by 11.30 Å at 90° (1.28 nm²) that is 27.5 Å high.", "dft": "Plane-wave PAW DFT in our DFT code, with a cutoff of 510 eV (around which the plane waves fade out), a 2×2 mesh of k-points shifted from Γ by 0.5 and 0.5 of a step, Gaussian smearing of 0.02 eV and a dipole correction. Each gas is one molecule in a box, at the same cutoff. Structures were converged on r²SCAN+rVV10's own forces, to 0.03 eV/Å unless a doubt says otherwise, by our optimiser, in which a learned potential only chooses the next point. Each energy is then a single point with a search for lower electronic states, magnetic ones included. The values in HSE06-D3(BJ), rev-vdW-DF2, RPBE and ωB97M-V are such single points on r²SCAN+rVV10's structures, and not those methods' own minima or saddles. RPBE has no dispersion term, so can put a state that dispersion binds, as it does a large adsorbed molecule, far too high.", "search": "Where a state's sites or forms were searched, that was done with the potential PET-MAD (PET-MAD-S 1.6, learned from r²SCAN without spin), with D3(BJ) added. DFT relaxed the lowest few, and its lowest is given, passing over any that were seen to have split or swapped atoms. A lower form may exist."}, "known_errors": ["This sort of step hasn't been checked against measurements. Where 17 of our saddles' energies from the gas were set against experiments, mostly for small molecules on silicon and metals, r²SCAN+rVV10 was off by 0.38 eV on average (70% of their mean size), and too low in 16. On the same structures the error was 0.30 eV (55%) in rev-vdW-DF2, 0.28 eV (51%) in RPBE.", "On our structures, mostly of non-metals, VASP's single points repeated 133 of r²SCAN+rVV10's barriers to 0.008 eV on average (1% of their mean size), and 159 reaction energies to 0.012 eV (1%). A finer k-mesh moved such values by under 0.01 eV on average (under 1%), and by 0.17 eV at most.", "Energies are electronic ones, extrapolated to no smearing, with no zero-point, thermal or entropy terms and no spin–orbit coupling. They hold for this slab and coverage, and the slab's size wasn't varied for this case."], "doubts": ["Some of these results are doubtful; see the notes after them."], "values": [{"quantity": "adsorption energy", "definition": "The energy with the molecule in the lowest place that was found, less that of the surface and the molecule apart, so it's negative where it binds. No path from the gas was calculated.", "eV": {"r²SCAN+rVV10": -2.23, "HSE06-D3(BJ)": -2.43, "rev-vdW-DF2": -2.0, "RPBE": -1.48}, "agreement": "The slab's 3 methods with dispersion agree on the sign, and span 0.43 eV, or 19% of r²SCAN+rVV10's value. RPBE, without dispersion, has the same sign as r²SCAN+rVV10."}], "states": {"about": "All of these are r²SCAN+rVV10's, unless a key names another method. An atom's number is its place in the cell, and a bonded neighbour is any atom within about 1.3 times the sum of the covalent radii, which at a saddle can be a mere contact. Bader's charges are left out where their basins were doubtful, and on a slab with covalent bonds between like atoms, where their signs can mislead. Löwdin's are on another scale, and are too positive by the electrons that their orbitals miss, as their mean shows. A slab's gap and edges are those of the whole thin slab at its k-points, surface states and underside included, so they aren't the material's own. Those points omit Γ, so they can overstate even the slab's gap, and serve only to compare states. Where a molecule has no bound empty level, its LUMO is a state of its box. The dipole is the whole cell's, and is positive where its positive end is on top.", "each": [{"state": "the surface", "formula": "Ga₂₇As₃₅H₁₂", "forms_relaxed_by_dft": 1, "loewdin_charges_e": {"mean of all atoms": 0.03}, "gap_eV": {"r²SCAN+rVV10": 1.16, "HSE06-D3(BJ)": 1.6}, "band_edges_from_the_vacuum_eV": {"r²SCAN+rVV10": {"highest_filled": -4.94, "lowest_empty": -3.79}, "HSE06-D3(BJ)": {"highest_filled": -5.14, "lowest_empty": -3.54}}, "dipole_e_Å": -0.17}, {"state": "GaCH₃ in the gas", "formula": "GaCH₃", "bonded_neighbours_Å": {"Ga1": "C2 2.02", "C2": "H5 1.10, H3 1.10, H4 1.10, Ga1 2.02"}, "loewdin_charges_e": {"Ga1": 0.39, "C2": -0.82, "mean of all atoms": 0.03}, "homo_lumo_gap_eV": {"r²SCAN+rVV10": 3.1, "HSE06-D3(BJ)": 3.63}}, {"state": "GaCH₃ on the surface", "formula": "Ga₂₈As₃₅CH₁₅", "forms_relaxed_by_dft": 5, "bonded_neighbours_Å": {"Ga75": "C76 1.96, As8 2.52, As13 2.52, As6 2.63", "C76": "H79 1.09, H78 1.09, H77 1.09, Ga75 1.96"}, "loewdin_charges_e": {"Ga75": 0.34, "C76": -0.74, "mean of all atoms": 0.03}, "gap_eV": {"r²SCAN+rVV10": 1.21, "HSE06-D3(BJ)": 1.64}, "band_edges_from_the_vacuum_eV": {"r²SCAN+rVV10": {"highest_filled": -4.89, "lowest_empty": -3.69}, "HSE06-D3(BJ)": {"highest_filled": -5.08, "lowest_empty": -3.44}}, "dipole_e_Å": -0.1, "positions_Å": "As6 8.89 8.89 16.78; As8 10.01 12.74 15.49; As13 12.74 10.01 15.49; Ga75 10.75 10.76 16.84; C76 11.15 11.15 18.73; H77 11.51 10.25 19.23; H78 11.91 11.93 18.78; H79 10.25 11.50 19.23"}]}, "notes_on_the_results": {"doubts": ["With the molecule on it, the slab's own Ga4–As6 parted, so the adsorption energy includes that opening."]}, "run_times": ["relaxations with the learned potential PET-MAD and D3(BJ) (79 atoms): 209 s on 8 vCPUs (Intel Xeon).", "r²SCAN+rVV10 relaxation in our DFT code, with the learned potential PET-MAD choosing the steps, 6 runs (74 to 79 atoms): 172 to 693 s each on 16 vCPUs (AMD EPYC 9755, Intel Xeon 6975P-C, Intel Xeon Platinum 8488C).", "r²SCAN+rVV10 single point in our DFT code, with a search for lower electronic states, 6 runs (74 to 79 atoms): 132 to 294 s each on 16 vCPUs (AMD EPYC, Intel Xeon).", "rev-vdW-DF2 single point in our DFT code, with a search for lower electronic states, 2 runs (74 to 79 atoms): 140 to 413 s each on 16 vCPUs (AMD EPYC, Intel Xeon).", "RPBE single point in our DFT code, with a search for lower electronic states, 2 runs (74 to 79 atoms): 132 to 164 s each on 16 vCPUs (AMD EPYC, Intel Xeon).", "HSE06-D3(BJ) single point in our DFT code, with a search for lower electronic states, 2 runs (74 to 79 atoms): 888 to 965 s each on 16 vCPUs (Intel Xeon).", "r²SCAN+rVV10 relaxation of a molecule in our DFT code, with the learned potential PET-MAD choosing the steps (5 atoms): 16 s on 8 vCPUs (AMD EPYC).", "r²SCAN+rVV10 single point of a molecule in our DFT code, with a search for lower electronic states (5 atoms): 24 s on 8 vCPUs (AMD EPYC).", "rev-vdW-DF2 single point of a molecule in our DFT code, with a search for lower electronic states (5 atoms): 12 s on 8 vCPUs (AMD EPYC).", "RPBE single point of a molecule in our DFT code, with a search for lower electronic states (5 atoms): 10 s on 8 vCPUs (AMD EPYC).", "HSE06-D3(BJ) single point of a molecule in our DFT code, with a search for lower electronic states (5 atoms): 21 s on 8 vCPUs (AMD EPYC).", "ωB97M-V single point of a molecule in our DFT code, with a search for lower electronic states (5 atoms): 65 s on 8 vCPUs (AMD EPYC).", "ωB97M-V single point in our DFT code, with a search for lower electronic states (79 atoms): 2,972 s on 16 vCPUs (AMD EPYC)."]}